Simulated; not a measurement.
{"formula": "BaSO4", "space_group": "Pnma", "property": "the cohesive energy", "method": {"name": "diffusion Monte Carlo on cohesion, starting from the crystal as relaxed in r²SCAN", "program": "QMCPACK 4.4.0; Quantum ESPRESSO 7.5", "as_run": ["QMCPACK calculated the energy by diffusion Monte Carlo, with the nodes of LDA's orbitals, for the structure that r²SCAN relaxed, and moved no atom."], "by_quantity": ["cohesive energy: diffusion Monte Carlo"], "in_general": "Fixed-node diffusion Monte Carlo on LDA's orbitals with ccECP pseudopotentials, extrapolated from two supercells and two time steps, without vibrations or spin–orbit coupling. In our tests this set-up missed twelve simple crystals' measurements without zero-point energy (Goldzak et al., 2022) by 0.05 eV per atom on average and 0.12 at most. r²SCAN's average was 0.06. This set-up missed some compounds of Ti or later groups' metals by up to 0.8. Quantum ESPRESSO gives the crystal's orbitals and size corrections, and QMCPACK its energy. The free atoms are QMCPACK's on PySCF's orbitals, or PySCF's alone for H, Li, Be, Na and Mg. Our own scripts extrapolate the energies.", "caveats": ["The error is that of the walks' statistics and of the extrapolation from two supercells to an endless crystal, with an allowance for the fixed nodes and the pseudopotentials. That allowance, 0.06 eV per atom, mostly cancels between two forms of one formula. But a run scatters by about 0.02, or about its statistical error where that is larger, and such scatter doesn't cancel."]}, "notes": ["QMCPACK calculated the energy by diffusion Monte Carlo, with the nodes of LDA's orbitals, for the structure that r²SCAN relaxed, and moved no atom.", "The error is that of the walks' statistics and of the extrapolation from two supercells to an endless crystal, with an allowance for the fixed nodes and the pseudopotentials. That allowance, 0.06 eV per atom, mostly cancels between two forms of one formula. But a run scatters by about 0.02, or about its statistical error where that is larger, and such scatter doesn't cancel. The statistical error is a chosen aim, which longer walks would lower."], "structure": {"cell": {"a": 8.906, "b": 5.453, "c": 7.176}, "sites": [["Ba", "4c", 0.1846, 0.25, 0.1577], ["S", "4c", 0.0635, 0.25, 0.6906], ["O", "4c", 0.1852, 0.25, 0.5503], ["O", "4c", 0.4136, 0.25, 0.8942], ["O", "8d", 0.0807, 0.029, 0.8115]], "relaxed_in": "r²SCAN", "starting_structure": "a measured one from the Crystallography Open Database"}, "values": {"cohesive_energy_by_diffusion_Monte_Carlo_in_eV_per_atom": 5.09, "correction_by_diffusion_Monte_Carlo_to_the_cohesive_energy_in_eV_per_atom": -0.09}, "notes_on_the_results": {"notes": ["Cohesive energy by diffusion Monte Carlo: 5.09 ± 0.09 eV per atom, from free atoms with the same pseudopotentials, without zero-point motion.", "r²SCAN itself gives 5.18 eV per atom, so the correction by diffusion Monte Carlo is −0.09 ± 0.09.", "The walks were in supercells of 24 and 72 atoms at a time step of 0.025 Ha⁻¹, and in the smaller at 0.05 too. Their cohesive energies were first corrected in LDA, by +0.041 and +0.001 eV per atom for their k-points, and by −0.290 and −0.097 for their size, after Kwee, Zhang and Krakauer (2008). The extrapolation to an endless crystal then changes the larger's by +0.047, and that to no time step by −0.099. The walks' statistics alone give an error of 0.043."], "on_the_method": {"uncertainty_of_the_calculation": {"cohesive energy": "0.09 eV per atom"}}}, "run_times": {"this_calculation": ["Quantum ESPRESSO, LDA ground states without and with the KZK finite-size correction (24 atoms, 4×4×4 k-mesh, 420 Ry cutoff): 55 min on 32 vCPUs (Intel Xeon)."]}}